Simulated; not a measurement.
{"formula": "K6InP3", "space_group": "P1", "property": "Bader charges", "method": {"name": "r²SCAN+rVV10, with Bader's analysis of the density", "program": "our DFT code", "known_error": "In our tests on over 100 crystals, our DFT code's and VASP's mean charges of an element differed by 0.01 e in the median, and by about 0.3 e at most, in perchlorates, where our DFT code's match a calculation with all the electrons."}, "notes": ["A Bader charge is not an oxidation state: in a salt it's usually smaller, and in an alloy it also counts how the atoms share the space.", "Our own script averages the atoms' charges, and gives any maximum of the density on a bond between two like atoms of a non-metal or metalloid to those atoms.", "The remaining notes are on the crystal's structure and ground state.", "The gap in r²SCAN+rVV10 is typically 20 to 30% too narrow, by our tests."], "structure": {"cell": {"a": 8.855, "b": 8.882, "c": 9.793, "alpha": 81.72, "beta": 72.76, "gamma": 60.23}, "sites": [["K", "1a", 0, 0, 0], ["K", "1a", 0.0162, 0.3462, 0.7252], ["K", "1a", 0.1656, 0.629, 0.5238], ["K", "1a", 0.3195, 0.5845, 0.1703], ["K", "1a", 0.3886, 0.7461, 0.7213], ["K", "1a", 0.4965, 0.0651, 0.503], ["K", "1a", 0.5247, 0.1026, 0.1352], ["K", "1a", 0.6269, 0.7116, 0.988], ["K", "1a", 0.7299, 0.3777, 0.495], ["K", "1a", 0.7858, -0.0066, 0.7235], ["K", "1a", 0.879, 0.6893, 0.2656], ["K", "1a", 0.9861, 0.3252, 0.1161], ["In", "1a", 0.1824, 0.0197, 0.3655], ["In", "1a", 0.3476, 0.3661, 0.8651], ["P", "1a", 0.0503, 0.6446, 0.8893], ["P", "1a", 0.1512, 0.3202, 0.3761], ["P", "1a", 0.3571, 0.0777, 0.8608], ["P", "1a", 0.4796, 0.7494, 0.3562], ["P", "1a", 0.6299, 0.3676, 0.876], ["P", "1a", 0.9161, -0.0057, 0.3532]], "relaxed_in": "r²SCAN+rVV10", "starting_structure": "a calculated one from the Materials Project"}, "values": {"mean_charges_e": {"K": 0.74, "In": 0.53, "P": -1.65}, "mean_basin_volumes_Å3": {"K": 24.1, "In": 29.1, "P": 48.3}}, "ground_state": {"method": "r²SCAN+rVV10", "program": "our DFT code", "energy_above_hull_meV_per_atom": 0, "magnetic_order": "none"}, "notes_on_the_results": {"notes": ["The remaining notes are on the crystal's structure and ground state.", "An estimate puts this formula's other structure higher. It rests on a stored DFT result in our DFT code's r²SCAN, shifted by a fit to the scale of our DFT code's r²SCAN+rVV10. Only the shift depends on a structure that a learned potential relaxed."]}, "run_times": {"this_property": ["Our DFT code, r²SCAN+rVV10 single point with Bader charges (20 atoms, 75 k-points): 27 s on 16 vCPUs (AMD EPYC)."]}}